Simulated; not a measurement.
{"formula": "AgAlSe2", "space_group": "I-42d", "property": "point defect", "of": {"defect": "F on Se's site"}, "method": {"name": "HSE06 supercell at one k-point, with the atoms held where r²SCAN left them after a search in PBEsol, and corrected for its size", "program": "VASP 6.6.1, with our DFT code for the band gap and the permittivities, and pydefect 0.10.1 for the correction", "known_error": "Twenty donors' levels were 0.13 eV from measured ones on average, but the eight deeper than 0.1 eV were 0.3 off and the worst 1.2."}, "notes": ["Charges from +1 to −1 were calculated, in a supercell of 48 atoms whose images lie 11.0 Å apart. There, at one k-point, VASP relaxed ten defect structures with PBEsol, and then, with r²SCAN, the best at each charge that the defect held. A relaxation stops, often at its first step in the second functional, once it is predicted to gain under 4 meV more in the first or 8 meV in the second, and that gain is counted. One that runs out of steps may have up to 50 meV left. The size correction (after Kumagai and Oba) uses a static permittivity of 8.2 to 8.6 by axis.", "Only the nearest neighbours are listed, so longer bonds may be left out.", "The remaining notes are on the crystal's structure and ground state.", "r²SCAN puts Cu's and Ag's filled d levels too high, so such a compound's gap is typically 0.6 to 1.1 eV too narrow, and can close."], "caution": "Some of these results are doubtful; see the notes after them.", "values": {"host_band_gap_eV": 2.31, "stable_charges": null, "transition_levels": [{"charges": "+1/-1", "above_valence_band_eV": null, "below_conduction_band_eV": null}]}, "structure": {"cell": {"a": 6.001, "c": 10.935}, "sites": [["Ag", "4a", 0, 0, 0], ["Al", "4b", 0, 0, 0.5], ["Se", "8d", 0.2875, 0.25, 0.125]], "relaxed_in": "r²SCAN", "starting_structure": "a measured one from the Crystallography Open Database"}, "ground_state": {"method": "r²SCAN", "program": "our DFT code", "energy_above_hull_meV_per_atom": 0, "magnetic_order": "none"}, "notes_on_the_results": {"notes": ["VASP then ran HSE06 on three of the defect's structures and on the perfect cell, with the atoms held. Those are the states that were stable in r²SCAN or might become so, and the hybrid hasn't tested any other charge. The valence-band top is the perfect cell's highest level, moved by r²SCAN's step from its k-point to the true top, and the gap of 2.3 eV is HSE06's by our DFT code.", "As the Fermi level rises through the gap, the defect's charge seems to go from +1 to −1. (+1/−1) isn't settled: at a charge of 0, the search for a trapped electron found only one that has at most a quarter of its orbital on any one atom, and whose depth this method can't give. Whatever that state's energy, the charges +1 and −1 cross 1.85 eV above the valence-band top and 0.46 eV below the conduction-band bottom, so the donor level is at least that deep. The charge of −1 may not be stable at all, since the state at a charge of 0 may lie lower.", "Counting from the valence-band top, the study from r²SCAN's energies, in the same gap, has (+1/−1) at 1.67 eV.", "At a charge of +1, it has 2 Al at 1.87 Å, where Se had 2 Al at 2.40 Å and 2 Ag at 2.66 Å, and lies 1.0 Å off the site, and 2 Ag atoms have moved 0.7 to 0.8 Å away from the defect's site. At a charge of −1, it has 2 Al at 1.76 to 1.95 Å, where Se had 2 Al at 2.40 Å and 2 Ag at 2.66 Å, and lies 1.5 Å off the site, and 2 Ag atoms have moved 0.8 to 0.9 Å towards the defect's site.", "These further numbers aren't settled. By HSE06's own states, at +1, 0 and −1, (+1/0) lies 0.11 eV inside the conduction band."]}, "run_times": {"this_property": ["Our DFT code, r²SCAN single point (8 atoms, 75 k-points): 19 s on 4 vCPUs (Intel Xeon).", "Our DFT code, HSE06 single point with band energies (8 atoms, 75 k-points, bands at 2 k-points): 33 s on 16 vCPUs (Intel Xeon).", "Our DFT code, r²SCAN single point with band energies (8 atoms, 5×5×5 k-mesh, bands at 4 k-points): 10 s on 4 vCPUs (Intel Xeon).", "Our DFT code, r²SCAN DFPT Γ-point phonons, permittivity and Born charges with their ground state (8 atoms, 75 k-points, 672-point k-mesh for the field's response in a reduced basis): 12 min on 16 vCPUs (Intel Xeon).", "pydefect, finite-size charge corrections, 15 runs: 2 to 3 s each on 4 vCPUs (AMD EPYC), summing to 37 s.", "Its runs, timed or not, include those on the perfect crystal, and the semilocal search for the defect's structures."]}}